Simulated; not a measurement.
{"formula": "GdCoGa2", "space_group": "Cmmm", "property": "plasma frequency and Fermi velocity", "method": {"name": "r²SCAN", "program": "The DFT code and BoltzTraP2 26.3.1", "known_error": "In our tests on 28 metals, its plasma frequencies missed the measured ones by 13% in the median and were mostly too high, most of all in the magnets Fe and FeSn, at 1.7 and 2.6 times the measured."}, "notes": ["BoltzTraP2 interpolated the bands from 1514 irreducible k-points. The sums over the Fermi surface are at 300 K, without spin–orbit coupling. The plasma frequency is Drude's, unscreened. All electrons are taken to have one mean free path λ, which isn't calculated. Correlations that make electrons heavier are left out.", "These are the figures of the magnetic order that is given, and can change much with that order.", "The remaining notes are on the crystal's structure and ground state.", "r²SCAN puts the magnetic metals Cr, Fe and Co too low in energy beside many of their compounds, so one that has been made can seem unstable, most of all where that element is among its competing phases.", "r²SCAN can give a metal moments that are too large, or that the real one lacks, and can choose the wrong order."], "caution": "The crystal's structure or ground state is in some doubt; see the notes after the results.", "structure": {"cell": {"a": 4.09, "b": 17.634, "c": 4.046}, "sites": [["Gd", "4i", 0, 0.3558, 0], ["Co", "4j", 0, 0.0731, 0.5], ["Ga", "2a", 0, 0, 0], ["Ga", "2c", 0.5, 0, 0.5], ["Ga", "4j", 0, 0.2085, 0.5]], "relaxed_in": "r²SCAN", "starting_structure": "a calculated one from the Materials Project"}, "values": {"plasma_frequency_eV": 1.74, "rms_fermi_velocity_1e5_m_per_s": 1.92, "resistivity_times_mean_free_path_1e-16_ohm_m2": 35.2, "lowest_plasma_frequency_eV": 1.11, "highest_plasma_frequency_eV": 2.38, "resistivity_times_mean_free_path_along_best_axis_1e-16_ohm_m2": 20.7, "resistivity_times_mean_free_path_along_worst_axis_1e-16_ohm_m2": 66.1}, "ground_state": {"method": "r²SCAN", "program": "dft", "energy_above_hull_meV_per_atom": 49, "magnetic_order": "antiferromagnetic"}, "notes_on_the_results": {"notes": ["The plasma frequency is 2.38 eV along c, 1.46 along a and 1.11 along b, with a root mean square of 1.74. On their own k-mesh, these sums have 0.57 states per eV and atom at the Fermi level.", "The resistivity times λ is 20.7 × 10⁻¹⁶ Ω m² along c, 46.0 along a and 66.1 along b, with a harmonic mean of 35.2.", "The remaining notes are on the crystal's structure and ground state.", "In its magnetic order, a distortion strains the crystal by up to 0.2% and shifts atoms by up to 0.01 Å, which is averaged out in the structure that is given."]}, "run_times": {"this_property": ["r²SCAN single point with band energies, 9 runs (16 atoms, 288 k-points, spin-polarised): from 2.2 min (bands at 86 k-points) to 4.9 min (bands at 505 k-points) on 16 vCPUs (AMD EPYC), summing to 32 min.", "BoltzTraP2, band interpolation and Boltzmann transport, 4 runs (16 atoms, 16 bands): from 4 s (86 irreducible k-points) to 14 s (1,514 irreducible k-points) on 4 vCPUs (AMD EPYC), summing to 27 s.", "Together these used 8.7 vCPU-hours."]}}